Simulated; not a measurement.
{"formula": "Na5YbTaP4", "space_group": "Cc", "property": "orbital make-up of the electronic states", "method": {"name": "r²SCAN, with Löwdin's projections of the states", "program": "our DFT code", "known_error": "In our tests on 61 crystals, our DFT code and VASP agreed within 0.05 eV on a centre and 1 point on a share nine times in ten, but another choice of orbitals often changes a share by 10 to 60% of itself, and typically moves a centre by 0.1 eV, or by 0.3 for an early metal's d and 0.7 for a metal's p."}, "notes": ["Our DFT code projects the states on free atoms' orbitals, made orthogonal by Löwdin's method, and our own script averages over energy, so counts and shares are approximate.", "A shell's centre is the mean energy of the middle 80% of its filled states, over all its element's atoms, and its marks are the means around their 10% and 90% points. Its count includes its share of the bonds, so a formally empty shell has one too.", "The shares of the highest filled and the lowest empty state are means over any states that are degenerate with them. Those within 0.3 eV can differ, since a flatter band nearby can outweigh that state.", "The rest of the states lies in shells that aren't named, such as most elements' outer s, or in no orbital, as between the atoms. Most metals' empty p shells aren't projected on, so their neighbours' counts and shares take in part of that weight.", "The d shell of Yb is wide enough to take in part of the neighbours' states, so its weight in the filled states can be too high.", "The remaining notes are on the crystal's structure and ground state.", "r²SCAN binds trivalent Yb too weakly, by about 0.6 eV for each Yb atom beyond its usual error, and divalent YbCl₂ by 0.4, in our tests against measurement.", "r²SCAN puts ytterbium's filled 4f states too high, so the real gap may be much wider than r²SCAN's.", "With spin–orbit coupling a gap in r²SCAN is usually too narrow, so it needn't be nearer the real one than the gap without."], "values": {"filled_shells": {"Yb 5d": {"electrons_per_atom": 1.7, "centre_eV": null, "lower_mark_eV": null, "upper_mark_eV": -1.8}, "Yb 4f": {"electrons_per_atom": 13.8, "centre_eV": -0.07, "lower_mark_eV": -0.1, "upper_mark_eV": 0.0}, "Ta 5d": {"electrons_per_atom": 3.9, "centre_eV": null, "lower_mark_eV": null, "upper_mark_eV": -2.5}, "P 3p": {"electrons_per_atom": 4.2, "centre_eV": -2.81, "lower_mark_eV": -4.1, "upper_mark_eV": -1.7}}, "shares_within_0.3_eV_of_the_valence_band_top_percent": {"Yb 4f": 98, "P 3p": 1, "Ta 5d": 1, "the rest": 1}, "shares_within_0.3_eV_of_the_conduction_band_bottom_percent": {"Yb 5d": 36, "Ta 5d": 30, "P 3p": 15, "Yb 4f": 5, "the rest": 15}, "shares_of_the_highest_filled_state_percent": {"Yb 4f": 96, "P 3p": 3, "the rest": 1}, "shares_of_the_lowest_empty_state_percent": {"Yb 5d": 41, "Ta 5d": 26, "P 3p": 12, "Yb 4f": 7, "the rest": 15}}, "structure": {"cell": {"a": 9.169, "b": 15.988, "c": 7.126, "beta": 92.57}, "sites": [["Na", "4a", 0, 0.0342, 0], ["Na", "4a", 0.0096, 0.3595, 0.333], ["Na", "4a", 0.2261, 0.4306, 0.7947], ["Na", "4a", 0.2889, 0.0698, 0.3529], ["Na", "4a", 0.3009, 0.2651, 0.4971], ["Yb", "4a", 0.2063, 0.2362, 0.0071], ["Ta", "4a", 0.0056, 0.1664, 0.6092], ["P", "4a", -0.0013, 0.3071, 0.724], ["P", "4a", 0.0147, 0.1727, 0.2752], ["P", "4a", 0.2162, 0.0995, 0.7442], ["P", "4a", 0.2841, 0.3999, 0.19]], "relaxed_in": "r²SCAN", "starting_structure": "a guess, made by putting other elements into another crystal's structure, and relaxing or resizing it with learned potentials"}, "ground_state": {"method": "r²SCAN", "program": "our DFT code", "energy_above_hull_meV_per_atom": 5, "magnetic_order": "none"}, "notes_on_the_results": {"notes": ["Part of Yb 5d lies far down, among the s bands, which pull its lower mark down to −10.3 eV, and can pull its centre too, which comes out at −4.58 eV, so neither is given as a value.", "Part of Ta 5d lies far down, among the s bands, which pull its lower mark down to −7.5 eV, and can pull its centre too, which comes out at −3.46 eV, so neither is given as a value.", "Energies are from the valence-band top, and states are counted down to −12 eV, or −17 for Yb 5d, Ta 5d and P 3p. A shell may have gaps between its marks, so its centre is a mean and needn't be a level. Weight in a distant band can pull a mark far out, and the centre too.", "These states are calculated without spin–orbit coupling, which would split Ta 5d and Yb 4f, and could mix or swap the make-up of the band edges.", "The remaining notes are on the crystal's structure and ground state.", "Spin–orbit coupling takes the ground state's density of states at the Fermi level from 0.00 to 0.94 per eV per atom."]}, "run_times": {"this_property": ["Our DFT code, r²SCAN single point with density of states (22 atoms, 4×4×4 k-mesh, 392-point k-mesh for the density of states): 3.4 min on 16 vCPUs (Intel Xeon)."]}}